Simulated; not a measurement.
{"what": "The least recoil energy that knocks SiO off a surface, as in sputtering and in the ion step of plasma atomic layer etching", "surface": "Si₀.₅Ge₀.₅(100)-(2×1), with one H on each dimer atom, then modified (added O: 8 in the cell, or 6.5 per nm²)", "kick": "It's given to the group SiO, led by its Si, with ligands that it shared with its neighbours, along the outward normal. All its atoms get the same velocity, whereas a real collision usually hits one. Of a recoil of the Si alone, only 64% would be the motion of the group as a whole, so its threshold could be quite different.", "series": "Other records change the material, its ending, the modifier, its coverage, the kicked atoms or the angle.", "method": "Born–Oppenheimer molecular dynamics in plane-wave PAW DFT, with r²SCAN in VASP, a cutoff of 400 eV and no dipole correction. It has a shifted 2×2 mesh, Gaussian smearing of 0.08 eV, whose free energy it follows, and the PAW files Ge, H, O and Si.", "search": "The kicked atoms are given one common velocity, and the rest start still, at 0 K. Velocity Verlet moves them on VASP's forces, with no thermostat and a time step that keeps each move under about 0.1 Å. As bonds stretch, the electrons are solved again from spin-polarised starts, and a lower state is taken. A trial near the threshold then goes back to about where that state became the lower. The energy that it still gains is added to the outward motion of the kicked atoms and their ligands. A trial ends once the leading atom has turned back, or has come clear, with whatever it carries, by 2.5 Å more than the covalent radii's sum and at least 4 Å, or by 0.8 Å less once it's over the whole slab and pulled by under 0.2 eV/Å. One that does neither in 1.6 ps or 700 steps, or that nears the slab's next image, counts as not leaving. One that is clear counts as leaving if it has energy to spare. That is its kinetic energy along the normal, less the binding that remains and the numerical drift of the total energy, of which a hot molecule, or one with atoms that weren't kicked, is charged only its rise's share. The binding comes from the slab and the fragment calculated apart, each neutral and as it stands. Kicks are tried until one that takes it off and one that doesn't lie within 6%. That assumes that a stronger kick never does less, which can fail where the atom runs into others or can take them with it. Where that seemed likely, a weaker kick was tried too.", "limits": "This is one site and one direction, and counts only the first flight. What leaves is taken to be neutral, and the electrons stay in their lowest state that was found. Their total spin is free to change, which a real flight may be too quick for, and would then cost more. There are no vibrations, which would spread the threshold, and no spin–orbit coupling, which would lower it for a heavy open-shell atom. It isn't the ion energy at which sputtering begins, since an ion passes on only part of its energy, and that has to be turned outwards.", "check_against_measurements": "Three thresholds in r²SCAN were checked against electron-beam damage. A threshold's largest part is the energy to free an atom, which was checked by 24 elements' cohesive energies, without zero-point or spin–orbit terms. In r²SCAN those are a mean of 0.36 eV (6%) off, and the differences between elements 0.51 eV (25%), of which 94% have the right sign. The three thresholds meet the marks that were set beforehand, and those differences miss theirs, of 20%. Neither check has a surface of this sort, so it's unchecked.", "slab": "Ge₂₈H₂₄O₈Si₂₈, over 122 Å². The slab was cut from the bulk crystal, with 7 atomic layers and an H-capped back. The lowest 2 layers and their H are held. Of the surface before its modification: The alloy is one random arrangement, with each layer half Ge and every dimer Si–Ge, whereas Ge gathers at a real face. The modified layer is the lowest, in r²SCAN+rVV10 in our DFT code, of those that learned potentials proposed after 5,701 trial structures. A plasma leaves a layer that is less ordered, and often thicker. Its lattice is r²SCAN+rVV10's, from our DFT code. Its free atoms were relaxed in r²SCAN in VASP, to a largest force of 0.03 eV/Å.", "threshold_in_r²SCAN": {"eV": 17.3, "between_eV": [16.81, 17.73], "found": "as the middle of those two kicks, to within 2.7%", "the_Si_leaves_just_above_it_as": "SiO", "ratio_to_the_frozen_removal_energy": 1.39}, "the_kicked_atoms": {"about": "In r²SCAN, before the kick. Bonds are judged by distance, up to 1.25 times the covalent radii's sum, but none is counted between a compound's cations, and only one for an H on a non-metal. Bader's charges scatter by about 0.1 e between like atoms, and divide a bond between the host's own atoms unreliably.", "kicked_mass_Da": 44.1, "depth_of_the_Si_under_the_highest_atom_Å": 2.45, "bonds_to_the_rest_Å": {"Si–Ge": [2.31], "Si–O": [1.63, 1.63], "O–Si": [1.63]}, "bonds_within_the_group_Å": {"Si–O": [1.62]}, "Bader_charges_e": {"the_kicked_Si": 2.58, "the_whole_group": 0.96, "mean_of_the_atoms_that_hold_it": {"Ge": -0.01, "O": -1.63, "Si": 3.07}}, "the_slab's_gap_on_these_k_points_eV": 1.89}, "frozen_removal_energy": {"about": "The energy to take the kicked atoms far away with every atom frozen, theirs and the slab's, as single points on the r²SCAN structure. The slab and the free atoms are each neutral, and each the lowest that a few starting spins led to. The other methods start from r²SCAN's electronic states, and only rVV10 has long-range dispersion. Nothing relaxes, so it's more than a desorption energy.", "eV": {"r²SCAN": 12.45, "r²SCAN+rVV10": 12.65, "PBEsol": 11.76, "RPBE": 10.23, "HSE06": 12.85}, "the_methods": "agree that it costs energy", "spread_eV": 2.62, "spread_%_of_r²SCAN's": 21.1, "moments_in_r²SCAN_μB": {"free SiO": 0, "the slab that is left": 0.0}}, "trials_in_r²SCAN": [{"kick_eV": 16.81, "outcome": "the Si turned back", "after_fs": 188, "steps_calculated": 137, "highest_rise_of_the_group's_centre_Å": 3.2, "gained_by_changes_of_spin_state_eV": 0.04, "drift_of_the_total_energy_%_of_the_kick": 1.1}, {"kick_eV": 17.73, "outcome": "SiO leaves", "after_fs": 143, "steps_calculated": 103, "highest_rise_of_the_group's_centre_Å": 4.9, "kinetic_energy_along_the_normal_eV": 1.15, "binding_that_remains_eV": -0.05, "spare_eV": 1.04, "gained_by_changes_of_spin_state_eV": 0.01, "drift_of_the_total_energy_%_of_the_kick": 1.6}], "the_slowest_flight_that_left": {"about": "In r²SCAN, after the kick of 17.73 eV. The rise, the kinetic energy and the pull are along the normal, for the centre of mass of the kicked atoms with any ligands that hung on them, less any that have broken away. Their moment is that within the PAW spheres, which hold only part of it.", "columns": ["fs", "rise_Å", "kinetic_energy_eV", "the_cell's_potential_energy_eV", "pull_back_eV_per_Å", "moment_μB"], "rows": [[6.22, 0.53, 14.95, 2.66, 8.2, 0.0], [13.17, 1.05, 10.48, 6.41, 8.42, 0.0], [21.6, 1.56, 6.66, 9.15, 6.47, 0.0], [32.1, 2.06, 3.97, 10.97, 4.22, 0.0], [44.1, 2.5, 2.57, 11.9, 2.11, 0.0], [61.56, 3.03, 1.76, 12.03, 1.28, 0.0], [80.94, 3.52, 1.23, 12.8, 0.76, 0.0], [103.4, 4.02, 1.06, 13.5, 0.02, 0.0], [125.9, 4.51, 1.11, 12.46, -0.13, 0.0]], "hardest_pull_eV_per_Å": 8.85, "at_a_rise_of_Å": 0.79, "as_SiO_comes_clear": {"angle_from_the_normal_deg": 30, "kinetic_energy_of_its_sideways_motion_eV": 0.38, "kinetic_energy_of_its_rotation_and_vibration_eV": 0.8, "kinetic_energy_of_the_slab_eV": 3.73, "largest_move_of_an_atom_of_the_slab_Å": 1.28}}, "tests_of_the_method": {"The frozen removal energy in r²SCAN on a Γ-centred 3×3 mesh": {"eV": 12.44, "difference_eV": -0.01, "difference_%": -0.1}}, "structure": {"about": "In Å, with atoms counted from 0.", "cell": [[11.067, 0.0, 0.0], [0.0, 11.067, 0.0], [0.0, 0.0, 25.5]], "symbols": ["Si", "Si", "Ge", "Si", "Ge", "Si", "Ge", "Ge", "Ge", "Si", "Ge", "Si", "Si", "Si", "Ge", "Ge", "H", "H", "H", "H", "H", "H", "H", "H", "H", "H", "H", "H", "H", "H", "H", "H", "Si", "Ge", "Ge", "Si", "Ge", "Si", "Si", "Ge", "Si", "Ge", "Si", "Ge", "Si", "Ge", "Ge", "Si", "Ge", "Si", "Si", "Ge", "Si", "Ge", "Ge", "Si", "Ge", "Si", "Si", "Ge", "Ge", "Ge", "Si", "Si", "Si", "Ge", "Si", "Ge", "Si", "Ge", "Si", "Ge", "H", "H", "H", "H", "H", "H", "H", "O", "O", "O", "O", "O", "O", "H", "O", "O"], "positions": [[8.3, 5.533, 2.959], [0.0, 8.3, 2.959], [8.3, 0.0, 2.959], [0.0, 2.767, 2.959], [2.767, 5.533, 2.959], [5.533, 8.3, 2.959], [2.767, 0.0, 2.959], [5.533, 2.767, 2.959], [9.683, 4.15, 4.343], [1.383, 6.917, 4.343], [9.683, 9.683, 4.343], [1.383, 1.383, 4.343], [4.15, 4.15, 4.343], [6.917, 6.917, 4.343], [4.15, 9.683, 4.343], [6.917, 1.383, 4.343], [7.483, 4.721, 2.046], [9.133, 6.326, 2.044], [0.831, 9.102, 2.049], [10.237, 7.505, 2.044], [7.467, 10.225, 2.018], [9.121, 0.841, 2.006], [10.257, 1.954, 2.036], [0.807, 3.582, 2.037], [3.584, 6.371, 2.0], [1.93, 4.685, 2.029], [6.342, 9.119, 2.042], [4.724, 7.488, 2.036], [1.928, 10.234, 2.017], [3.598, 0.842, 2.015], [6.372, 3.599, 2.017], [4.704, 1.916, 2.021], [0.045, 5.548, 5.678], [2.742, 8.293, 5.763], [11.079, 0.037, 5.792], [2.777, 2.77, 5.641], [5.529, 5.528, 5.72], [8.249, 8.297, 5.685], [5.504, 11.057, 5.727], [8.359, 2.723, 5.835], [1.525, 4.233, 6.972], [4.133, 6.899, 7.221], [1.407, 9.709, 7.139], [4.074, 1.343, 7.09], [6.913, 4.151, 7.071], [9.667, 6.925, 7.013], [6.757, 9.558, 7.119], [9.525, 1.127, 7.272], [2.714, 5.48, 8.588], [5.492, 8.228, 8.633], [2.825, 10.936, 8.558], [5.509, 2.784, 8.406], [8.203, 5.605, 8.345], [11.022, 8.366, 8.44], [8.106, 10.876, 8.606], [-0.164, 2.9, 9.288], [4.228, 4.13, 9.961], [6.95, 6.865, 9.839], [4.073, 9.529, 9.967], [6.886, 1.499, 9.92], [9.397, 4.466, 10.007], [1.152, 6.837, 9.9], [9.614, 9.58, 9.936], [1.776, 1.539, 11.079], [5.982, 5.191, 11.118], [8.657, 7.831, 11.189], [5.426, 0.765, 11.591], [7.644, 3.427, 11.245], [10.39, 6.152, 11.28], [2.587, 8.164, 11.261], [0.389, 10.323, 12.321], [3.774, 2.508, 11.715], [8.151, 8.273, 12.576], [8.049, 3.047, 12.684], [10.788, 5.734, 12.649], [-0.438, 10.24, 13.528], [3.691, 3.214, 13.078], [3.387, 7.382, 12.324], [5.571, 5.649, 12.474], [1.969, 11.755, 9.701], [1.229, 0.651, 12.317], [0.674, 2.658, 10.655], [10.509, 10.461, 10.991], [0.705, 3.248, 7.979], [4.771, 10.374, 11.201], [6.097, 0.603, 12.904], [1.392, 9.069, 12.297], [10.192, 12.626, 8.732]], "held_atoms": [0, 1, 2, 3, 4, 5, 6, 7, 8, 9, 10, 11, 12, 13, 14, 15, 16, 17, 18, 19, 20, 21, 22, 23, 24, 25, 26, 27, 28, 29, 30, 31], "kicked_atoms": [63, 80], "direction_of_the_kick": [0, 0, 1], "moves_of_over_0.2_Å_by_the_end_of_the_trial_at_17.73_eV": {"Si 32": [0.05, -0.12, 0.22], "Si 40": [0.06, -0.09, 0.3], "Si 42": [0.07, 0.17, 0.25], "Si 47": [0.29, 0.03, 0.28], "Ge 48": [-0.01, 0.23, 0.08], "Si 50": [0.12, 0.26, 0.35], "Si 52": [0.19, -0.13, 0.19], "Ge 53": [-0.01, 0.17, 0.14], "Ge 54": [0.03, 0.18, 0.17], "Si 55": [0.81, -0.62, 0.64], "Si 58": [0.17, 0.03, 0.1], "Ge 60": [0.28, -0.37, 0.11], "Ge 61": [-0.07, 0.14, 0.15], "Si 63": [-1.93, -0.02, 5.77], "Si 70": [-0.06, -0.05, 0.34], "Ge 71": [-0.36, -0.31, -0.37], "H 73": [-0.18, -0.11, 0.08], "H 75": [0.17, 0.67, 0.31], "H 76": [-0.66, -1.08, -0.21], "O 79": [0.53, 0.47, 0.45], "O 80": [-0.88, 1.76, 3.36], "O 81": [-0.11, -0.32, 0.76], "O 82": [-0.1, -0.38, 0.45], "O 83": [0.53, 0.08, 0.72], "O 84": [0.18, -0.1, 0.18], "H 85": [-0.22, 0.15, 0.21], "O 86": [0.25, 0.33, 0.32], "O 87": [0.7, -0.25, 0.1]}}, "run_times": ["r²SCAN relaxation in VASP (88 atoms): 1,175 s on 32 vCPUs (AMD EPYC).", "single point in VASP (r²SCAN), 5 runs (86 to 88 atoms): 95 to 960 s each on 32 vCPUs (AMD EPYC, Intel Xeon).", "single points of a free atom or molecule in VASP, in several spin states (r²SCAN), 2 runs (2 atoms): 49 to 53 s each on 16 vCPUs (AMD EPYC, Intel Xeon).", "a leg of a r²SCAN trajectory in VASP, 7 runs (88 atoms): 1,538 to 5,128 s each on 32 vCPUs (AMD EPYC, Intel Xeon).", "single points in VASP (r²SCAN, r²SCAN+rVV10, PBEsol, RPBE), 2 runs (86 to 88 atoms): 159 to 766 s each on 32 vCPUs (AMD EPYC).", "single points of a free atom or molecule in VASP, in several spin states (r²SCAN, r²SCAN+rVV10, PBEsol, RPBE) (2 atoms): 58 s on 16 vCPUs (AMD EPYC).", "r²SCAN single point in VASP, with Bader's charges by critic2 (88 atoms): 111 s on 32 vCPUs (AMD EPYC).", "single points in VASP (r²SCAN, HSE06), 2 runs (86 to 88 atoms): 901 to 3,870 s each on 32 vCPUs (AMD EPYC, Intel Xeon).", "single points of a free atom or molecule in VASP, in several spin states (r²SCAN, HSE06) (2 atoms): 66 s on 16 vCPUs (AMD EPYC)."]}